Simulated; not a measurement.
{"formula": "Hf3CoGa3", "space_group": "C2/m", "property": "relaxed structure and formation energy", "method": {"name": "r²SCAN", "program": "dft", "known_error": "On magnetic metals in our tests, it missed measured formation enthalpies by 0.08 eV per atom and volumes by 2% on average. Its competing phases and elements may have used any of our builds. Put on one zero, their energies agreed within 0.13 meV per atom in nine of ten, but about one magnetic run in fifty ended in another state."}, "notes": ["A learned potential took the relaxation's first steps, and DFT finished it. No distortion of lower symmetry was looked for, except any that an order of spins or orbitals brings, so the crystal may be unstable against one.", "The values with spin–orbit coupling rest on a further run, with no atom moved and the spins started along c. All the others leave it out.", "The hull is built from a list of measured and predicted phases of these elements, in the same method. Most of those were relaxed by a learned potential and then loosely by DFT, which in a few left the potential's cell as it was.", "In our tests the cohesive energies of 22 transition metals missed by 0.4 eV per atom on average, and a compound carries its elements' errors in proportion.", "The states at the Fermi level are averaged over about 0.1 eV.", "A label such as Hf1 counts that element's sites, in the structure's order.", "The formation energy is relative to hcp Hf, ferromagnetic fcc Co (lower in r²SCAN than its usual form) and α-Ga.", "Our list of phases has no other structure of this formula, so none was compared.", "r²SCAN puts the magnetic metals Cr, Fe and Co too low in energy beside many of their compounds, so one that has been made can seem unstable, most of all where that element is among its competing phases. In our tests, the formation energies of CoSb, Co₂P, Zr₂Co, HfCo₂, FeGe, FeSi and Cr₃Si lay about 0.1 to 0.2 eV per atom above measured ones, but those of Pt's alloys with Cr or Fe (CrPt₃, FePt, FePt₃ and Fe₃Pt) lay about as far below.", "r²SCAN can give a metal moments that are too large, or that the real one lacks, and can choose the wrong order."], "structure": {"cell": {"a": 9.91, "b": 3.905, "c": 13.155, "beta": 108.98}, "sites": [["Hf", "4i", 0.0214, 0, 0.377], ["Hf", "4i", 0.108, 0, 0.9248], ["Hf", "4i", 0.2374, 0, 0.2351], ["Co", "4i", 0.2614, 0, 0.6165], ["Ga", "4i", 0.3591, 0, 0.462], ["Ga", "4i", 0.384, 0, 0.9238], ["Ga", "4i", 0.481, 0, 0.7705]], "relaxed_in": "r²SCAN", "before_relaxation": {"source": "a calculated one from the Alexandria database", "space_group": "C2/m", "cell": {"a": 9.945, "b": 3.936, "c": 13.222, "beta": 109.03}, "sites": [["Hf", "4i", 0.0169, 0, 0.3766], ["Hf", "4i", 0.1074, 0, 0.9256], ["Hf", "4i", 0.2362, 0, 0.2372], ["Co", "4i", 0.2604, 0, 0.6177], ["Ga", "4i", 0.3576, 0, 0.4642], ["Ga", "4i", 0.3827, 0, 0.9231], ["Ga", "4i", 0.4826, 0, 0.7699]]}}, "values": {"formation_energy_eV_per_atom": -0.519, "energy_above_hull_meV_per_atom": 46, "cohesive_energy_eV_per_atom": 5.14, "band_gap_eV": 0.0, "states_at_fermi_level_per_eV_per_atom": 0.55, "unenhanced_sommerfeld_coefficient_mJ_per_K2_per_mol_of_atoms": 1.3, "density_g_per_cm3": 11.09, "volume_Å3_per_atom": 17.19, "magnetic_order": "antiferromagnetic", "kind_of_order_is_decided_in_this_method": true, "net_moment_μB_per_formula_unit": 0.0, "formation_energy_with_spin_orbit_eV_per_atom": -0.52, "band_gap_with_spin_orbit_eV": 0.0, "states_at_fermi_level_with_spin_orbit_per_eV_per_atom": 0.55, "dimensions_of_bonding": 3, "is_polar": false, "nearest_neighbours_Å": {"Co–Ga": 2.35, "Ga–Ga": 2.5, "Hf–Ga": 2.74, "Hf–Co": 2.76}, "neighbours": {"Hf1": "7 Ga at 2.75 to 3.16 Å, 4 Co (1 at 2.83, 2 at 2.89 and 1 at 3.27 Å) and 5 Hf at 3.27 to 3.75 Å", "Hf2": "7 Ga at 2.74 to 2.95 Å and 10 Hf at 3.35 to 3.91 Å", "Hf3": "2 Co at 2.76 Å, 6 Ga (1 at 2.82, 3 at 2.83 and 2 at 2.90 Å) and 6 Hf at 3.27 to 3.56 Å", "Co": "4 Ga (2 at 2.35, 1 at 2.44 and 1 at 2.52 Å) and 6 Hf (5 at 2.76 to 2.89 and 1 at 3.27 Å)", "Ga1": "3 Co (2 at 2.35 and 1 at 2.52 Å), 1 Ga at 2.64 Å and 6 Hf at 2.83 to 3.16 Å", "Ga2": "2 Ga at 2.50 and 2.51 Å and 7 Hf at 2.74 to 2.95 Å", "Ga3": "1 Co at 2.44 Å, 1 Ga at 2.50 Å and 7 Hf at 2.75 to 2.90 Å"}, "shortest_distances_of_other_pairs_Å": {"Co–Co": 3.58}, "lowest_mixture_of_other_formulas": [{"formula": "HfGa", "space_group": "I4_1/amd", "share_of_atoms": 0.571, "formation_energy_eV_per_atom": -0.604, "structure_is_by_analogy": true}, {"formula": "HfCoGa", "space_group": "P-62m", "share_of_atoms": 0.429, "formation_energy_eV_per_atom": -0.513, "structure_is_from": "the Materials Project"}], "energy_above_that_mixture_meV_per_atom": 46}, "notes_on_the_results": {"notes": ["The HfGa in the mixture lies 29 meV per atom below a measured form, which is in space group Pbcm (COD 1522450)."]}, "run_times": {"relaxation_and_ground_state": ["The learned potential PET-OMat, first guess at the structure, which DFT may not use (14 atoms): 9 s on 4 vCPUs (AMD EPYC).", "r²SCAN single point, 2 runs (14 atoms, 36 k-points, spin-polarised): 60 to 72 s each on 4 vCPUs (Intel Xeon).", "r²SCAN single point, 19 runs: from 9 s (14 atoms, 240 k-points, light settings) to 3.2 min (28 atoms, 120 k-points, spin-polarised, light settings) on 16 vCPUs, summing to 26 min.", "r²SCAN relaxation, 3 runs (6 steps): from 37 s (14 atoms, 192 k-points) to 2.8 min (28 atoms, 105 k-points, spin-polarised) on 16 vCPUs (Intel Xeon), summing to 4.1 min.", "r²SCAN single point with band energies (28 atoms, 216 k-points, bands at 306 k-points, spin-polarised): 8.3 min on 16 vCPUs (Intel Xeon).", "r²SCAN single point with density of states (28 atoms, 40 k-points, 320-point k-mesh for the density of states, spin-polarised): 2.9 min on 16 vCPUs (Intel Xeon).", "r²SCAN+SOC single point with density of states (28 atoms, 40 k-points, 320-point k-mesh for the density of states): 26 min on 16 vCPUs (Intel Xeon).", "Together these used 18 vCPU-hours."]}}